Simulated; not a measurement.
{"formula": "CsAsSe2", "space_group": "Pbca", "property": "electric field gradients and quadrupole couplings", "method": {"name": "r²SCAN+rVV10", "program": "dft", "known_error": "In our tests on 74 crystals, 83 quadrupole couplings of various elements lay typically 10% from the measured ones, and within 25% four times in five, though small ones can be far off."}, "notes": ["The gradients are for atoms at rest. Vzz is the tensor's principal value of largest size. A coupling is the size of eQVzz/h, for the isotope's tabulated quadrupole moment Q (Stone, IAEA, INDC(NDS)-0833, 2021). A site's number counts its element's sites in the structure's order.", "The remaining notes are on the crystal's structure and ground state.", "A real form can lie above another if it is made at high pressure or temperature. DFT can also misrank two forms, as r²SCAN puts rutile above anatase, and hcp Co above bcc.", "The gap in r²SCAN+rVV10 is typically 20 to 30% too narrow, by our tests."], "structure": {"cell": {"a": 6.806, "b": 9.651, "c": 16.533}, "sites": [["Cs", "8c", 0.1352, 0.1953, 0.0767], ["As", "8c", 0.2379, 0.0294, 0.2847], ["Se", "8c", 0.0155, 0.6323, 0.7153], ["Se", "8c", 0.1353, 0.029, 0.4184]], "relaxed_in": "r²SCAN+rVV10", "starting_structure": "a measured one from the Crystallography Open Database"}, "values": {"sites": {"Cs": {"Vzz_1e21_V_per_m2": -4.37, "asymmetry": 0.39, "isotope": "133Cs", "quadrupole_coupling_size_MHz": 0.363, "highest_NQR_line_MHz": 0.077}, "As": {"Vzz_1e21_V_per_m2": -20.0, "asymmetry": 0.28, "Vzz_axis": "at 39° to its shortest bond (to Se)", "isotope": "75As", "quadrupole_coupling_size_MHz": 150, "highest_NQR_line_MHz": 76.0}, "Se1": {"Vzz_1e21_V_per_m2": -40.4, "asymmetry": 0.35}, "Se2": {"Vzz_1e21_V_per_m2": 42.7, "asymmetry": 0.09}}}, "ground_state": {"method": "r²SCAN+rVV10", "program": "dft", "energy_above_hull_meV_per_atom": 7, "magnetic_order": "none"}, "notes_on_the_results": {"notes": ["By Löwdin's projections, As's p orbital along the axis of Vzz holds 1.16 electrons, and the two across it 0.88 each on average. These counts move charge from anions to cations, so they compare only between sites with like neighbours, and to about 0.03 electron. In our tests such counts followed large changes of a gradient, but not always those of about 10%.", "The remaining notes are on the crystal's structure and ground state.", "The crystal lies 7 meV per atom above another structure of this formula, a measured one (COD 2208447) in space group P2_1/c."]}, "run_times": {"this_property": ["r²SCAN+rVV10 single point with electric field gradients (32 atoms, 40 k-points): 22 s on 16 vCPUs (AMD EPYC).", "r²SCAN+rVV10 single point (32 atoms, 40 k-points): 37 s on 16 vCPUs (AMD EPYC).", "Together these used 16 vCPU-minutes."]}}